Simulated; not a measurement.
{"property": "migration barrier of a dopant or an impurity", "host": "BeO", "host_structure": "wurtzite", "guest": "Na", "defect": "interstitial Na", "charge": 1, "unpaired_electrons": 0, "choice_of_charge": "Only this charge was tried. It needn't be the stable one at a given Fermi level.", "definition": "The highest point of the lowest path that was found on which the guest can travel without end in at least one direction, counted from the defect's lowest form (a form is a relaxed local minimum), at a fixed charge and spin. As for diffusion in equilibrium, the path needn't pass through that form, though a guest that starts there has to get out of it first. The guest may take a host atom's site while that atom stays beside it (within 3.3 Å for the lowest form, unless the path has a lower one, and about 4.6 Å on the way, or 0.3 Å more in the larger cell). It leaves out the energy to form the defect, and any trapping at others.", "method": "Plane-wave PAW DFT in our DFT code, on the host's r²SCAN lattice, with the supercell fixed and all atoms free. Forms were relaxed from many starts and joined by climbing-image elastic bands, in r²SCAN at 420 eV, in 144 sites with one mean-value k-point. The search then went on from its low forms and hops in 432 sites with the Γ point. In all it took 98 relaxations and 75 bands in r²SCAN. r²SCAN's barrier is from single points on the deciding structures, at 520 eV with one mean-value k-point. HSE06's adds to each of those the change from r²SCAN to HSE06 in the 144-site cell, where both relaxed the forms and the bands. HSE06 had no search of its own. The barrier has no spin polarisation. Single points at 420 eV, with the searches' k-points, then tested the lowest form and the highest saddle against r²SCAN's triplet and, if that lay under 2.5 eV above, against a start with opposite spins. Warnings about magnetism can come from those. A charged cell has a uniform background, and no correction, which would nearly cancel in a barrier. There is no zero-point, thermal, spin–orbit or added dispersion term.", "known_errors": "Against measured barriers of interstitials, r²SCAN missed 13 in covalent semiconductors, mostly silicon, by 0.11 eV on average (at worst 0.75 too low); 5 of H, Li and He in TiO₂, SnO₂ and In₂O₃ by 0.42 eV on average (at worst 1.15 too low); and 10 loosely measured ones, most in nitrides, by 0.43 eV on average (at worst 1.15 too low). HSE06 did about as well. None was of a halogen or in HfO₂, ZrO₂ or Al₂O₃, and a measured barrier can include trapping or be along a harder direction. The search can miss a lower form or path. A second one, with other random starts and twice the effort, moved 3 of 97 barriers by over 0.1 eV. VASP, on the same structures, came within 0.02 eV of 18 r²SCAN barriers of closed-shell defects in hosts with a gap, on average, and 0.11 at worst.", "migration_barrier_eV": {"r2SCAN": 0.63, "HSE06": 0.57}, "r2SCAN_barrier_is_for_travel": "within the (0 0 1) plane", "directions": {"about": "These are r²SCAN's as relaxed, and those by extent count from form A. Directions and planes are in the conventional cell, and stand for their equivalents, which together may span more dimensions than one path does. All but the lowest had a lighter search, and so are upper bounds.", "r2SCAN_barriers_by_extent_of_travel_eV": {"within the (0 0 1) plane": 0.63, "in all three dimensions": 1.58}}, "path": {"about": "Structures and energies here are r²SCAN's as relaxed, before the final single points, and energies count from form A. A letter stands for all of a form's copies by symmetry, and a hop may be taken either way. Up to five of the lowest forms are listed, with those on the path. Other atoms than those named may lie well off their sites.", "forms": {"A": {"r2SCAN_energy_eV": 0.0, "is": "Na between the sites. Nearest to the guest are 5 O at 1.88 to 2.03 Å, 5 Be at 2.07 to 2.25 Å and 1 O at 2.26 Å."}, "B": {"r2SCAN_energy_eV": 0.48, "is": "Na between the sites. Nearest to the guest are 6 O at 1.92 to 2.03 Å, 3 Be at 1.96 Å and at least 3 Be at 2.28 Å."}, "C": {"r2SCAN_energy_eV": 0.74, "is": "Na 0.4 Å from a site of Be, with a displaced Be atom 2.2 Å from it. Nearest to the guest are 4 O at 1.90 to 2.09 Å and 1 Be at 2.18 Å."}, "D": {"r2SCAN_energy_eV": 0.88, "is": "Na 0.5 Å from a site of Be, with a displaced Be atom 2.2 Å from it. Nearest to the guest are 4 O at 1.88 to 2.10 Å and 1 Be at 2.17 Å."}, "E": {"r2SCAN_energy_eV": 0.89, "is": "Na 0.4 Å from a site of Be, with a displaced Be atom 2.2 Å from it. Nearest to the guest are 4 O at 1.88 to 2.09 Å and 1 Be at 2.24 Å."}}, "hops": [{"hop": 1, "between": ["A", "A"], "largest_moves": "Na by 2.1 Å", "r2SCAN_energies_along_it_eV": [0.0, 0.38, 0.63, 0.54, 0.19, 0.0], "is_the_highest": true}, {"hop": 2, "between": ["A", "A"], "largest_moves": "Be by 0.9 Å, Be by 0.9 Å and Na by 0.6 Å", "r2SCAN_energies_along_it_eV": [0.0, 0.25, 0.23, 0.23, 0.0]}], "a_sequence_of_hops_that_repeats": [1, 2], "at_the_highest_saddle": "Nearest to the guest are 1 O at 1.82 Å, 1 Be at 1.87 Å and 3 O at 2.07 to 2.09 Å."}, "r2SCAN_as_relaxed_by_sites_in_the_supercell_eV": {"144": 0.65, "432": 0.63, "144, for the larger cell's form and saddle": 0.65}, "structures": {"about": "The cells are the host's r²SCAN ones. The atoms are those within 4.5 Å of the guest, in Å from it, as r²SCAN relaxed them. The saddle needn't lie beside the lowest form.", "space_group": "P6_3mc (186)", "conventional_cell_ang": [[2.69, 0.0, 0.0], [-1.345, 2.33, 0.0], [0.0, 0.0, 4.37]], "supercell_ang": [[0.0, 13.979, 0.0], [-12.106, 6.99, 0.0], [0.0, 0.0, 17.479]], "lowest_form": ["Na 0.00 0.00 0.00", "O 0.00 -1.27 1.39", "O -1.40 -0.41 -1.36", "O 1.41 -0.41 -1.36", "O -1.38 1.13 0.97", "O 1.38 1.13 0.97", "Be -1.47 1.24 -0.75", "Be 1.47 1.24 -0.75", "Be 0.00 -1.28 -1.67", "Be -1.39 -0.51 1.69", "Be 1.39 -0.51 1.69", "O 0.00 1.90 -1.23", "Be 0.00 1.94 1.55", "Be -2.70 -1.21 -0.69", "Be 2.70 -1.21 -0.69", "O 0.00 -2.79 -1.30", "O -2.68 -1.21 0.98", "O 2.68 -1.21 0.98", "Be 0.00 -2.80 1.60", "Be -1.47 -0.36 -2.98", "Be 1.47 -0.36 -2.98", "Be 0.00 1.92 -2.90", "O 0.00 -1.22 -3.32", "Be 0.00 3.48 -0.68", "O -1.39 -0.42 3.27", "O 1.39 -0.42 3.27", "O -2.75 1.95 -1.25", "O 2.75 1.95 -1.25", "O 0.00 3.46 0.97", "Be -2.71 1.91 1.52", "Be 2.71 1.91 1.52", "O 0.00 1.90 3.17", "Be -1.35 -3.53 -0.67", "Be 1.35 -3.53 -0.67", "O -1.36 1.16 -3.43", "O 1.36 1.16 -3.43", "O -1.34 -3.54 0.98", "O 1.34 -3.54 0.98", "Be 0.00 -1.23 3.72", "O -2.68 -2.75 -1.22", "O 2.69 -2.75 -1.22", "Be -1.36 1.14 3.74", "Be 1.36 1.14 3.74", "Be -2.68 -2.77 1.52", "Be 2.69 -2.77 1.52", "Be 0.00 -2.92 -2.96", "O -4.04 -0.42 -1.22", "O 4.04 -0.42 -1.22", "Be -4.07 1.13 -0.68", "Be 4.08 1.13 -0.68", "O -4.04 1.13 0.97", "O 4.04 1.13 0.97", "O 0.00 -2.83 3.26", "Be -4.04 -0.43 1.51", "Be 4.04 -0.43 1.51", "Be -2.73 1.94 -2.91", "Be 2.73 1.94 -2.91", "Be -2.72 3.50 -0.68", "Be 2.72 3.50 -0.68", "O -2.70 3.46 0.97", "O 2.70 3.46 0.97"], "highest_saddle": ["Na 0.00 0.00 0.00", "O -0.03 0.02 1.82", "Be -0.03 0.02 -1.87", "O 1.34 -0.77 -1.38", "O -0.03 1.58 -1.37", "O -1.38 -0.77 -1.37", "Be 1.38 -0.80 1.77", "Be -0.03 1.64 1.76", "Be -1.44 -0.79 1.76", "Be 2.68 0.02 -0.69", "Be 1.33 -2.33 -0.69", "Be 1.33 2.36 -0.68", "Be -1.38 -2.33 -0.68", "O 2.61 0.00 0.99", "O 1.30 -2.26 0.99", "Be -1.38 2.36 -0.68", "Be -2.73 0.02 -0.68", "O 1.28 2.31 0.99", "O -1.36 -2.26 0.99", "O -1.34 2.31 0.99", "O -2.67 0.00 0.99", "O 2.65 1.56 -1.21", "O -0.03 -3.08 -1.21", "O -2.71 1.56 -1.21", "O -0.03 0.02 -3.40", "Be 2.65 1.56 1.54", "Be -0.03 -3.07 1.54", "Be 1.48 -0.86 -3.00", "Be -1.54 -0.86 -2.99", "Be -0.03 1.76 -2.99", "Be -2.70 1.56 1.54", "Be -0.03 0.02 3.61", "O 1.44 -0.83 3.35", "O -0.03 1.72 3.35", "O -1.50 -0.83 3.35", "Be 2.68 1.58 -2.87", "Be -0.03 -3.11 -2.87", "O 4.01 -0.76 -1.20", "O 2.66 -3.09 -1.20", "Be -2.74 1.58 -2.87", "O 1.32 3.90 -1.20", "O -2.71 -3.09 -1.20", "O -1.37 3.89 -1.20", "O -4.06 -0.76 -1.20", "Be 2.66 -3.09 1.53", "Be 4.01 -0.76 1.53", "O 2.71 0.03 -3.44", "O 1.33 -2.36 -3.44", "O 1.35 2.38 -3.43", "O -1.39 -2.36 -3.43", "Be 1.32 3.90 1.53", "Be -2.72 -3.09 1.53", "O -1.40 2.38 -3.43", "O -2.76 0.03 -3.43", "Be -1.37 3.90 1.53", "Be -4.06 -0.76 1.53", "O 2.65 1.57 3.19", "O -0.03 -3.08 3.19", "O -2.71 1.57 3.19"]}, "warnings_in_any_run_including_those_set_aside": {"cutoff_below_recommended": "The cutoff of 420 eV is below the recommended 500 eV.", "neb_end_point": "The last end point is at least 0.481 eV higher than another geometry on the same side of the energy maximum, so the barrier from this end point is underestimated.", "lost_moment": "An atom or the cell lost its initial magnetic moment."}, "run_times": ["a first look at one charge, with several r²SCAN relaxations side by side, in our DFT code (145 atoms): 117 s on 16 vCPUs (AMD EPYC).", "a stretch of the search, which is many r²SCAN relaxations and elastic bands, in our DFT code, 3 runs (145 to 433 atoms): 804 to 6,187 s each on 16 vCPUs (AMD EPYC).", "r²SCAN single point, in our DFT code, 2 runs (145 atoms): 20 to 29 s each on 16 vCPUs (AMD EPYC).", "r²SCAN single point, at the higher cutoff and on the finer mesh, in our DFT code, 2 runs (433 atoms): 77 to 85 s each on 16 vCPUs (AMD EPYC).", "relaxations in r²SCAN and then in HSE06, in our DFT code (145 atoms): 76 s on 16 vCPUs (AMD EPYC).", "elastic bands in r²SCAN and then in HSE06, with their ends' relaxations, in our DFT code (145 atoms): 351 s on 16 vCPUs (AMD EPYC).", "HSE06 single point, in our DFT code (145 atoms): 55 s on 16 vCPUs (AMD EPYC).", "r²SCAN single points that test a closed shell against spin-polarised states, in our DFT code, 3 runs (145 to 433 atoms): 53 to 291 s each on 16 vCPUs (AMD EPYC)."]}